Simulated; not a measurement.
{"formula": "Na2Cu2ZrS4", "space_group": "C2/m", "property": "point defect", "of": {"defect": "Cu on Zr's site"}, "method": {"name": "DD-RSH-CAM supercell at one k-point, with the atoms held where r²SCAN left them after a search in PBEsol, and corrected for its size", "program": "VASP 6.6.1, with our DFT code for the band gap and the permittivities, and pydefect 0.10.1 for the correction"}, "notes": ["The remaining notes are on the crystal's structure and ground state.", "r²SCAN puts Cu's and Ag's filled d levels too high, so such a compound's gap is typically 0.6 to 1.1 eV too narrow, and can close."], "caution": "Some of these results are doubtful; see the notes after them.", "values": {"stable_charges": null, "transition_levels": null}, "structure": {"cell": {"a": 13.676, "b": 3.728, "c": 7.068, "beta": 112.45}, "sites": [["Na", "4i", 0.138, 0, 0.5591], ["Cu", "4i", 0.32, 0, 0.0116], ["Zr", "2a", 0, 0, 0], ["S", "4i", 0.2045, 0, 0.2008], ["S", "4i", 0.4891, 0, 0.2469]], "relaxed_in": "r²SCAN", "starting_structure": "a calculated one from the Materials Project"}, "ground_state": {"method": "r²SCAN", "program": "our DFT code", "energy_above_hull_meV_per_atom": 1, "magnetic_order": "none"}, "notes_on_the_results": {"notes": ["Those differ slightly, which adds to the error of any difference between the runs, and can by itself fail a check.", "Charges from −1 to −3 were calculated, in a supercell of 54 atoms whose images lie 9.5 Å apart. There, at one mean-value k-point, away from Γ, VASP relaxed eleven defect structures with PBEsol, and then, with r²SCAN, the best at each charge that the defect held. A relaxation stops, often at its first step in the second functional, once it is predicted to gain under 4 meV more in the first or 8 meV in the second, and that gain is counted. One that runs out of steps may have up to 50 meV left. The size correction (after Kumagai and Oba) uses a static permittivity of 12 to 33 by axis, from our DFT code's perturbation theory with r²SCAN. That functional gives this crystal a direct gap of only 0.11 eV, so the permittivity is a rough one, from a coarse k-mesh that avoids the points of high symmetry.", "VASP then ran DD-RSH-CAM on three of the defect's structures and on the perfect cell, with the atoms held. Those are the states that were stable in r²SCAN or might become so, with any other spin that lay lowest in PBEsol but that neither of the two could hold, and the hybrid hasn't tested any other charge. The valence-band top is the perfect cell's highest level, moved by r²SCAN's step from its k-point to the true top, and the gap of 1.1 eV is DD-RSH-CAM's by our DFT code. DD-RSH-CAM's share of exact exchange falls from 100% at short range to 13% at long range, which is the inverse of the crystal's electronic permittivity, and is half way between at 0.4 Å. Where a band edge is made of d levels whose shell isn't full, DD-RSH-CAM's gap can be far too wide: by 1 to 3 eV in the monoxides from MnO to NiO (Liu et al., 2020, J. Phys.: Condens. Matter 32, 015502). In our tests it is 0.7 eV too wide in TiO₂, whose shell is empty, and in LiCoO₂, whose cobalt has no moment, it is 6.5 eV where HSE06 gives 4.2. In our tests DD-RSH-CAM gives Cu₂O its measured gap, but makes those of CuCl, CuBr and CuI 0.5 to 0.8 eV too wide.", "Its levels in DD-RSH-CAM aren't settled, since at a charge of −1 a carrier has a wide orbital, which in so small a cell gains up to 0.2 eV too much by exchange with itself.", "Counting from the valence-band top, the study from r²SCAN's energies, in HSE06's gap of 0.7 eV, has (0/−1) not settled; (−1/−2) at 0.02 eV; (−2/−3) at 0.40 eV. That puts (−1/−2) 0.71 eV and (−2/−3) 0.33 eV below HSE06's conduction-band bottom. Not all of that study's levels are settled.", "These further numbers aren't settled. By DD-RSH-CAM's own states, at −1, −2 and −3, (−1/−2) lies 0.18 eV above the valence-band top, and (−2/−3) lies 0.30 eV below the conduction-band bottom. The energy of so spread a hole depends on the cell. At its one k-point, the perfect crystal's highest filled level lies 0.11 eV below the valence-band top, and the hole gains up to 0.24 eV by exchange with itself."], "on_the_method": {"known_error": "This sort of defect wasn't checked systematically, but donors' levels deeper than 0.1 eV were 0.4 eV from measured ones on average, and anion vacancies' 0.2 eV."}}, "run_times": {"this_property": ["Our DFT code, r²SCAN DFPT permittivity and Born charges with their ground state (9 atoms, 240 k-points, 360-point k-mesh for the density and further k-points of its own for the field's response): 40 s on 16 vCPUs (AMD EPYC).", "Our DFT code, RPA@r²SCAN dielectric matrix at one q-point with its ground state (9 atoms, 6 k-points, 695 empty bands, 150 eV screening cutoff): 24 s on 16 vCPUs (Intel Xeon).", "Our DFT code, DD-RSH-CAM single point (9 atoms, 108 k-points): 3.4 min on 16 vCPUs (Intel Xeon).", "Our DFT code, DD-RSH-CAM's screened stand-in single point with band energies (9 atoms, 108 k-points, bands at 1 k-point): 95 s on 16 vCPUs (Intel Xeon).", "Our DFT code, r²SCAN single point (9 atoms, 60 k-points): 8 s on 4 vCPUs (Intel Xeon).", "Our DFT code, HSE06 single point with band energies, 2 runs (9 atoms, 108 k-points): 36 s (bands at 1 k-point) and 93 s (bands at 5 k-points) on 16 vCPUs.", "Our DFT code, HSE06 single point (9 atoms, 108 k-points): 43 s on 16 vCPUs (Intel Xeon).", "Our DFT code, r²SCAN single point with band energies (9 atoms, 108 k-points, bands at 4 k-points): 11 s on 4 vCPUs (Intel Xeon).", "Our DFT code, r²SCAN DFPT permittivity and Born charges with their ground state (9 atoms, 60 k-points): 48 s on 16 vCPUs (AMD EPYC).", "Our DFT code, r²SCAN DFPT Γ-point phonons with their ground state (9 atoms, 60 k-points): 7.0 min on 16 vCPUs (Intel Xeon).", "pydefect, finite-size charge corrections, 18 runs: 2 to 4 s each on 4 vCPUs, summing to 57 s.", "Its runs, timed or not, include those on the perfect crystal, and the semilocal search for the defect's structures."]}}